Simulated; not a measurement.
{"formula": "GaAsO4", "space_group": "P3_121", "property": "doping limits", "method": {"name": "r²SCAN supercells of the charged native defects, at one k-point, corrected for their size, and set against HSE06's band edges", "program": "VASP 6.6.1, with our DFT code for the band edges and the permittivity, and pydefect 0.10.1 for the correction", "known_error": "Where two crystals' limits differed by 0.75 eV or more, the one with the lower value had reached the higher measured carrier density in 26 of 26 p-type pairs, mostly against three oxides, and 36 of 47 n-type ones, and in wide gaps the limits can be too hopeful by 0.7 eV or more."}, "notes": ["The limits are from vacancies of Ga, As and O; the vacancy of a whole AsO₄ ion; interstitial Ga, As and O; the antisites O on Ga, O on As, Ga on O, As on O, As on Ga and Ga on As. Net charges are in brackets, with any spin. With its electrons paired, each is taken at its usual charges, or, if it has none, at growing charges of both signs, up to one that is too great for it, and beyond 4 only as far as its ions' full charges lead. Unpaired electrons are tried where one of those states has a level for them. A listed state needn't be the defect's stable one anywhere in the gap, and at a high charge may include carriers that the host traps beside it. No molecular ion was calculated as an interstitial. The supercell has 72 atoms, and its images lie 10.0 Å apart. There, at one mean-value k-point, away from Γ, VASP relaxed 107 defect structures with PBEsol, and then, with r²SCAN, each defect's best at each charge that it held. A relaxation stops, often at its first step in the second functional, once it is predicted to gain under 4 meV more in the first or 8 meV in the second, and that gain is counted. One that runs out of steps may have up to 50 meV left. The size correction (after Kumagai and Oba) uses a static permittivity of 5.9 to 6.0 by axis.", "A limit is the Fermi level at which the first of these native defects costs nothing, and says nothing of whether a dopant dissolves or is shallow.", "The remaining notes are on the crystal's structure and ground state.", "The gap in r²SCAN is typically 20 to 30% too narrow, by our tests."], "caution": "Some of these results are doubtful; see the notes after them.", "structure": {"cell": {"a": 4.999, "c": 11.439}, "sites": [["Ga", "3a", 0.451, 0, "1/3"], ["As", "3b", 0.4491, 0, "5/6"], ["O", "6c", 0.0801, 0.6825, 0.2836], ["O", "6c", 0.1014, 0.7044, 0.7949]], "relaxed_in": "r²SCAN", "starting_structure": "a measured one from the Crystallography Open Database"}, "values": {"host_band_gap_eV": 5.41, "p_type_limit_above_valence_band_eV": 1.76, "n_type_limit_below_conduction_band_eV": null, "growth_for_these_limits": "the best for each doping", "are_only_lower_bounds": true}, "ground_state": {"method": "r²SCAN", "program": "our DFT code", "energy_above_hull_meV_per_atom": 0, "magnetic_order": "none"}, "notes_on_the_results": {"notes": ["Aligned by the mean electrostatic potential, HSE06's valence-band top lies 0.84 eV below r²SCAN's, and its conduction-band bottom 0.45 eV above r²SCAN's, whose gap is 4.11 eV with the supercell's settings. The chemical potentials are bounded by the crystal's competing phases, calculated in our DFT code with r²SCAN at 0 K, and by O₂ at 1000 K and 1 bar, with free energies from CODATA and the NIST-JANAF tables. Any lower form of its own formula is ignored.", "p-type limit: 1.76 eV, counted from the valence-band top into the gap. With the Fermi level there, As on Ga (2+) costs nothing. This is in the growth that favours p-type doping most, with chemical potentials, counted from the elements at 0 K, of −3.57 eV for Ga, −1.93 eV for As and −1.10 eV for O, in equilibrium with O₂ gas at 1000 K and 1 bar and solid Ga₂O₃ from the Materials Project.", "In that growth, with the Fermi level at the valence-band top, the formation energies, in the order in which the donors would pin it, are −3.53 eV for As on Ga (2+), −3.39 eV for the O vacancy (2+), −4.27 eV for the AsO₄ vacancy (3+), −4.17 eV for interstitial Ga (3+), −3.53 eV for As on O (3+), −3.18 eV for Ga on O (3+), −4.72 eV for As on O (5+), −2.69 eV for interstitial As (3+), −3.54 eV for As on O (4+, spin 1/2), −1.42 eV for interstitial Ga (2+, spin 1/2), −2.77 eV for interstitial As (4+, spin 1/2), −0.54 eV for As on Ga (+, spin 1/2), −2.21 eV for interstitial As (5+), −0.47 eV for interstitial As (2+, spin 1/2), −0.13 eV for Ga on O (2+, spin 1/2), 0.17 eV for As on O (2+, spin 1/2), 0.31 eV for the O vacancy (+, spin 1/2), 1.72 eV for interstitial Ga (+), 6.81 eV for O on As (3+, spin 1), 2.38 eV for Ga on O (+), 2.55 eV for As on O (+), 5.84 eV for O on Ga (2+, spin 1/2), 6.81 eV for O on As (2+, spin 1/2), 6.92 eV for O on Ga (+) and 9.53 eV for O on As (+). Where a defect costs more at a greater charge, by these energies it never takes that charge with the Fermi level in the gap. For Ga on O (5+) and a lower form of As on O (5+) there is only a rough estimate from PBEsol, by which each would pin the Fermi level later. As on Ga (2+) has 4 O at 1.70 Å, where Ga had 4 O at 1.83 Å.", "n-type limit: not settled, since the whole cell rearranged around the Ga vacancy (3−), which might pin first. The structures that did settle put it at 0.02 eV or more, counted from the conduction-band bottom into the gap. With the Fermi level at that value, interstitial O (2−) costs nothing. This is with chemical potentials, counted from the elements at 0 K, of −2.94 eV for Ga, −0.89 eV for As and −1.52 eV for O, in equilibrium with solid Ga₂O₃ from the Materials Project and solid As₂O₃ from the Materials Project.", "In that growth, with the Fermi level at the conduction-band bottom, the formation energies, in the order in which the acceptors would pin it, are −0.05 eV for interstitial O (2−), 0.05 eV for Ga on As (2−), 1.61 eV for interstitial O (−, spin 1/2), 6.10 eV for O on As (3−), 2.21 eV for Ga on As (−, spin 1/2), 2.90 eV for As on O (−), 7.11 eV for O on As (2−, spin 1/2), 5.49 eV for Ga on O (−), 5.65 eV for O on Ga (−) and 9.24 eV for O on As (−). For the As vacancy (5−), O on Ga (3−), O on Ga (5−), O on Ga (2−), O on As (5−) and Ga on O (3−) there is only a rough estimate from PBEsol, by which each would pin the Fermi level later. Interstitial O (2−) has 1 As at 1.78 Å and 2 Ga at 1.97 to 2.13 Å, and one O atom has moved 1.3 Å away from it.", "HSE06 often falls short in a gap this wide. DD-RSH-CAM, a hybrid whose exact exchange follows the crystal's screening in r²SCAN, puts the band edges 8.0 eV apart, by our DFT code and without spin–orbit coupling. In oxides that is often 0.5 eV or more too wide. With its edges in place of HSE06's, the same defects would give a p-type limit of 3.54 eV. That can't be trusted across so large a difference, but the limits from HSE06 are probably too hopeful.", "O on Ga (3+), O on As (4+), As on O (7+) and As on O (6+) are left out, since each doesn't hold that charge here, and takes electrons from the valence band or from distant atoms. O on As (7−), Ga on As (4−), Ga on As (3−), As on O (3−) and As on O (2−) are left out, since each doesn't hold that charge here, and gives electrons to the conduction band or to distant atoms. Whether a defect holds a charge was tested only in PBEsol or r²SCAN, so a state that is left out might be held with the Fermi level between r²SCAN's band edge and HSE06's. One of the runs for O on As (+) gave no usable energy, so a cheaper form may have been missed."]}, "run_times": {"this_property": ["Our DFT code, r²SCAN single point (18 atoms, 50 k-points): 8 s on 4 vCPUs (AMD EPYC 9R45).", "Our DFT code, HSE06 single point (18 atoms, 36 k-points): 29 s on 16 vCPUs (AMD EPYC).", "Our DFT code, r²SCAN single point with band energies (18 atoms, 72 k-points, bands at 4 k-points): 12 s on 4 vCPUs (Intel Xeon 6975P-C).", "Our DFT code, r²SCAN DFPT Γ-point phonons, permittivity and Born charges with their ground state (18 atoms, 50 k-points, further k-points of its own for the field's response): 1.8 min on 4 vCPUs (Intel Xeon 6975P-C).", "pydefect, finite-size charge corrections, 142 runs: 2 to 3 s each on 4 vCPUs, summing to 5.1 min.", "Our DFT code, r²SCAN DFPT permittivity and Born charges with their ground state (18 atoms, 50 k-points, further k-points of its own for the field's response): 12 s on 16 vCPUs (AMD EPYC).", "Our DFT code, RPA@r²SCAN dielectric matrix at one q-point with its ground state (18 atoms, 4 k-points, 1,033 empty bands, 150 eV screening cutoff): 19 s on 16 vCPUs (AMD EPYC).", "Our DFT code, DD-RSH-CAM single point (18 atoms, 36 k-points): 49 s on 16 vCPUs (AMD EPYC).", "Its runs, timed or not, include those on the perfect crystal, and any on an element, but not those behind its hull of competing phases."]}}